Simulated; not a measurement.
{"formula": "SrNbO3", "space_group": "Pnma", "property": "phonon-limited electrical resistivity", "method": {"name": "Harmonic phonons and their coupling to the electrons by linear response in r²SCAN, without spin–orbit coupling, and then the Boltzmann equation, whose result our own script scales to the converged plasma energy", "program": "dft", "known_error": "In our tests it gave 0.35 to 1.6 times the measured resistivities of 37 compounds, and typically 0.85 times."}, "notes": ["The mesh of phonons stands for a supercell 11 Å wide. The electrons' smearing of 0.4 eV, with which the phonons were calculated, can hide a weak charge-density wave. For the sums over the Fermi surface, the phonons and their coupling were interpolated onto a much denser mesh.", "The resistivity that is given without an axis is the inverse of the conductivity's mean over directions, the mean free path is a mean too, and the plasma energy a root mean square.", "In our tests on 20 superconductors, λ in r²SCAN was typically 1.5 times the value inferred from experiment."], "caution": "Some of these results are doubtful; see the notes after them.", "values": {"resistivity_300K_microohm_cm": 11, "resistivity_by_axis_300K_microohm_cm": {"a": 11, "b": 11, "c": 11}, "resistivity_rise_300K_percent_per_K": 0.49, "resistivity_77K_microohm_cm": 0.72, "resistivity_of_8nm_wire_along_best_of_three_axes_300K_microohm_cm": 21, "current_weighted_mean_free_path_300K_nm": 14, "drude_lifetime_300K_fs": 21, "electronic_thermal_conductivity_by_wiedemann_franz_300K_W_per_m_K": 67, "plasma_energy_eV": 4.7, "plasma_energy_by_axis_eV": {"a": 4.7, "b": 4.7, "c": 4.6}, "root_mean_square_fermi_speed_1e6_m_per_s": 0.66, "states_of_both_spins_at_fermi_level_per_eV_per_atom": 0.25, "electron_phonon_coupling_lambda": 0.23, "transport_electron_phonon_coupling": 0.27, "phonon_energy_below_which_half_of_the_transport_coupling_lies_meV": 43, "phonon_energy_below_which_half_of_the_resistivity_at_77K_lies_meV": 14}, "measured": ["Measured on SrNbO3 (Pnma): resistivity 38 μΩ cm (film, 295 K, van der Pauw).", "Measured on SrNbO3 (Pnma): resistivity 69 μΩ cm (film, 10 nm, 295 K, van der Pauw)."], "structure": {"cell": {"a": 5.687, "b": 8.08, "c": 5.692}, "sites": [["Sr", "4c", 0.0119, 0.25, 0.5001], ["Nb", "4a", 0, 0, 0], ["O", "4c", 0.4965, 0.25, 0.4687], ["O", "8d", 0.224, 0.5158, 0.276]], "relaxed_in": "r²SCAN", "starting_structure": "a measured one from the Crystallography Open Database"}, "ground_state": {"method": "r²SCAN", "program": "dft", "energy_above_hull_meV_per_atom": 0, "magnetic_order": "none"}, "notes_on_the_results": {"notes": ["In μΩ cm, the resistivity is 1207 times the transport coupling, λ_tr, over the square of the plasma energy in eV, times 0.76 for how fully 300 K excites the phonons, and times 0.96 for the rest: the current favours the states that scatter least, and the bands change within kT of the Fermi level. The rise with temperature and the value at 77 K are by Ziman's formula, which at 77 K lay 10 to 80% above the full Boltzmann equation in our tests.", "The wire is a square one along b, the best of three directions at right angles, whose walls scatter every electron diffusely. Wires in other directions may differ: in our two tests on cubic metals, they gave up to 7% more in NiAl, and about twice as much in ReO₃.", "The mean free path isn't scaled to the converged plasma energy, and its convergence with the mesh for the Fermi surface wasn't checked. With an eighth of the points on the mesh for the Fermi surface, the resistivity comes out 2% lower, and the wire's differs by 1%. The full mesh's density of states is within 3% of the converged one. The phonons' own mesh wasn't refined. At q = (0, 0, 0.5), q = (0, 0.5, 0), q = (0.5, 0, 0) and q = (0.5, 0.5, 0.5) in the reciprocal axes of the cell that is given, where a distortion would double the primitive cell, the phonons are merely interpolated, so an instability there could be missed."]}, "run_times": {"this_property": ["r²SCAN single point, 2 runs (20 atoms): 11 s (36 k-points) and 71 s (350 k-points) on 4 vCPUs (Intel Xeon).", "r²SCAN relaxation (20 atoms, 150 k-points, 5 steps): 8 s on 16 vCPUs (AMD EPYC).", "r²SCAN DFPT electron–phonon coupling with its ground state, Boltzmann resistivity and Eliashberg equations (20 atoms, 108 k-points, 4-point q-mesh, 2,048-point fine k- and q-mesh): 24 min on 60 vCPUs (AMD EPYC).", "Together these used 24 vCPU-hours."]}}